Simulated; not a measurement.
{"formula": "BaTi2O5", "space_group": "Pnma", "property": "point defect", "of": {"defect": "K on Ba's site"}, "method": {"name": "r²SCAN supercell at one k-point, searched from several starting structures in PBEsol, relaxed in VASP, given its energies by single points in our DFT code, corrected for its size, and set against HSE06's band edges", "program": "VASP 6.6.1 for the supercells' structures, with our DFT code for their energies, our DFT code for the band edges and the permittivity, and pydefect 0.10.1 for the correction", "known_error": "Twenty-four acceptors' levels were 0.26 eV from measured ones on average, and mostly too deep; formation energies were 0.5 eV off for Schottky and Frenkel pairs, nearly all in halides, and a like calculation of neutral oxygen vacancies was 0.8 eV off. All those tests but the oxygen vacancies' had VASP's energies for the supercells, and not our DFT code's. The cells weren't relaxed again in our DFT code, which would usually change the energies only slightly."}, "notes": ["Charges from +1 to −1 were calculated, in a supercell of 96 atoms whose images lie 10.3 Å apart. There, at one mean-value k-point, away from Γ, VASP relaxed eight defect structures with PBEsol, and then, with r²SCAN, the best at each charge that the defect held. A relaxation stops, often at its first step in the second functional, once it is predicted to gain under 4 meV more in the first or 8 meV in the second, and that gain is counted. One that runs out of steps may have up to 50 meV left. The size correction (after Kumagai and Oba) uses a static permittivity of 15 to 25 by axis.", "This K has no valence electron left to give once the defect's charge is −1, so at +1 the further holes are on the host's atoms, some of which may have formed a new bond. Only the nearest neighbours are listed, so longer bonds may be left out. In such a compound of Ti, HSE06's gap may be too wide as well as too narrow, and the levels' depths err with it. The edges' error also passes into the formation energies of charged states, and of those with a shallow or localised carrier.", "The remaining notes are on the crystal's structure and ground state.", "In a wide-gap oxide of Ti, V, Nb, Ta, Mo or W, the gap in r²SCAN is typically 0 to 15% below the measured edge of absorption, by our tests."], "caution": "Some of these results are doubtful; see the notes after them.", "values": {"host_band_gap_eV": 4.54, "stable_charges": [-1], "further_charges_may_be_stable": true, "transition_levels": [], "formation_energy_with_fermi_level_at_valence_band_top_eV": {"-1": 2.86}, "formation_energy_with_fermi_level_in_mid_gap_eV": 0.6, "growth_for_these_energies": {"favours_the_defect": "most", "chemical_potentials_from_elements_at_0_K_eV": {"K": -2.66, "Ba": -5.82}, "in_equilibrium_with": ["O₂ gas at 1000 K and 1 bar", "solid BaTiO₃ from the Materials Project", "solid K₂Ti₆O₁₃ from the Materials Project"]}}, "structure": {"cell": {"a": 10.304, "b": 3.919, "c": 10.913}, "sites": [["Ba", "4c", 0.05, 0.25, 0.177], ["Ti", "4c", 0.1468, 0.25, 0.5923], ["Ti", "4c", 0.2662, 0.25, 0.8974], ["O", "4c", 0.0996, 0.25, 0.9246], ["O", "4c", 0.1992, 0.25, 0.417], ["O", "4c", 0.2654, 0.25, 0.7201], ["O", "4c", 0.3258, 0.25, 0.0694], ["O", "4c", 0.4893, 0.25, 0.8508]], "relaxed_in": "r²SCAN", "starting_structure": "a calculated one from the Materials Project"}, "ground_state": {"method": "r²SCAN", "program": "our DFT code", "energy_above_hull_meV_per_atom": 1, "magnetic_order": "none"}, "notes_on_the_results": {"notes": ["Aligned by the mean electrostatic potential, HSE06's valence-band top lies 0.69 eV below r²SCAN's, and its conduction-band bottom 0.57 eV above r²SCAN's, whose gap is 3.28 eV with the supercell's settings. Unless it is said below, a deep level stays put while those edges move, so its depth changes by that edge's shift.", "The formation energies and levels are from single points in our DFT code with r²SCAN, at the same k-point, on the structures that VASP relaxed: the perfect cell's and the defect's at charges of +1 and −1, and also as the trapped hole distorts it. The elements' energies are our DFT code's too, as the chemical potentials are. The structures, the spins, the orbitals that decide which states count and the relaxation that follows a capture are VASP's. So are r²SCAN's own gap and band edges above.", "At a charge of −1, it has 9 O at 2.76 to 3.19 Å, where Ba had 9 O at 2.73 to 3.07 Å. At a charge of +1, it has 9 O at 2.73 to 3.17 Å, where Ba had 9 O at 2.73 to 3.07 Å, and one O atom has moved 1.3 Å off its site.", "These energies put the crystal 1 meV per atom above its competing phases of other formulas, which is within the functional's error, so it is taken as level with them, which narrows the chemical potentials' range or fixes them.", "The following capture's numbers are only for information, and aren't settled, since the energy of one of its two charges isn't. At a charge of 0 the defect can capture an electron from the conduction-band bottom, which frees 3.59 eV. The atoms then move, by 2.7 amu^½ Å in mass-weighted distance, and give 1.43 eV to phonons, so the emission peaks at 2.15 eV. Of that relaxation, 0.32 eV is the correction for the cell's size, mostly for the ions' polarisation beyond it. The motion and its forces are only those within the cell. By the forces that set off that motion, the phonons' mean energy is 57 meV, and so the Huang–Rhys factor is 25. That makes the band 0.68 eV wide at half its height in the cold, and 0.75 eV at 300 K. The two states' parabolas cross 0.81 eV up, which is the classical barrier to capture without light. Any error in HSE06's gap passes into these energies. This capture is at the level (0/−1), 0.95 eV above the valence-band top and 3.59 eV below the conduction-band bottom. That isn't among the levels above, since the state at a charge of 0 misses being stable by 0.10 eV where it comes nearest. In that state the hole traps itself. 73% of its orbital is on one O, with 11% on another O nearby. The first O's bond to Ti, of 1.74 Å, lengthens by 0.19 Å, its 2 bonds to Ba, of 2.70 Å, lengthen by 0.05 Å, and its bond to K, of 2.84 Å, lengthens by 0.19 Å.", "At a charge of +1, but for the move of the valence-band top to HSE06's, holes are bound hardly more deeply than in the perfect crystal, if at all, and may lie on the host. So that charge isn't counted. Whether a charge more positive than −1 is stable isn't known, since that turns on an energy that this method can't give.", "These numbers aren't settled, and are only for information. With the Fermi level at the valence-band top, the formation energy came out at 0.77 eV at a charge of +1 and 1.91 eV at 0. Counted from the valence-band top, the runs put the level (+1/−1) at 1.05 eV.", "O₂ is taken as no richer than at 1000 K and 1 bar, and all else is at 0 K. With the Fermi level less than 1.67 eV below the conduction-band bottom its energy is below zero, so it would form until it had pushed the Fermi level back."]}, "run_times": {"this_property": ["Our DFT code, r²SCAN single point, 5 runs: from 22 s (32 atoms, 24 k-points) to 56 s (96 atoms, 1 k-point) on 4 vCPUs, summing to 3.7 min.", "Our DFT code, HSE06 single point with band energies (32 atoms, 12 k-points, bands at 1 k-point): 1.8 min on 16 vCPUs (AMD EPYC).", "Our DFT code, r²SCAN single point with band energies (32 atoms, 48 k-points, bands at 4 k-points): 11 s on 16 vCPUs (AMD EPYC).", "Our DFT code, r²SCAN single point with band energies (32 atoms, 48 k-points, bands at 13 k-points): 2.0 min on 4 vCPUs (Intel Xeon).", "Our DFT code, r²SCAN DFPT Γ-point phonons, permittivity and Born charges with their ground state (32 atoms, 24 k-points, further k-points of its own for the field's response): 1.7 min on 16 vCPUs (AMD EPYC).", "pydefect, finite-size charge corrections, 17 runs: 2 to 5 s each on 4 vCPUs (AMD EPYC), summing to 43 s.", "Its runs, timed or not, include those on the perfect crystal, and any on an element, but not those behind its hull of competing phases."]}}